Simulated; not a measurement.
{"formula": "ErOF", "space_group": "R-3m", "property": "band gap under pressure", "method": {"name": "r²SCAN, from cells of slightly less and more volume with the shape and atoms relaxed, at 0 K", "program": "our DFT code", "known_error": "In our tests of r²SCAN on nine mostly stiff crystals without moments, the gap's dE/d ln V was on average 1.0 eV from the measured one and its dE/dP 7 meV per GPa, though a soft crystal's error per GPa can be many times that; none of those tests used our PAW files with 4f in the core."}, "notes": ["With 4f held in the core, the band edges are those of the other electrons, and the real crystal may have a 4f level between them.", "The remaining notes are on the crystal's structure and ground state.", "Er is calculated as trivalent, with its 4f electrons held in the core, so their moment and levels are left out. Its PAW file is pslibrary's, regenerated with an added f projector that was set by agreement with VASP.", "The gap in r²SCAN is usually too narrow, but the 4f levels that are left out, above all Pr's and Tb's, can really lie inside a wide gap, and make the real one narrower still."], "structure": {"cell": {"a": 3.745, "c": 18.623}, "sites": [["Er", "6c", 0, 0, 0.2416], ["O", "6c", 0, 0, 0.1212], ["F", "6c", 0, 0, 0.3695]], "relaxed_in": "r²SCAN", "starting_structure": "a calculated one from the Materials Project"}, "values": {"gap_slope_with_pressure_meV_per_GPa": 10.9, "gap_slope_with_log_volume_eV": -1.75, "least_direct_gap_slope_with_log_volume_eV": -1.75, "hydrostatic_bulk_modulus_GPa": 160}, "ground_state": {"method": "r²SCAN", "program": "our DFT code", "energy_above_hull_meV_per_atom": 0, "band_gap_eV": 5.73, "magnetic_order_without_4f_moments": "none"}, "notes_on_the_results": {"notes": ["With 2% less and more volume (steps of 0.02 in ln V), and the shape and atoms relaxed, the pressure changes by +3.35 and −3.04 GPa, which is a bulk modulus of 160 GPa. Each 1% of volume changes a by 0.30% and c by 0.40%.", "The r²SCAN gap changes by +34 meV when squeezed and by −35 meV when stretched, so dE/d ln V is −1.75 eV and dE/dP is 10.9 meV per GPa.", "The gap stays direct, so the least direct gap has nearly the same slope."]}, "run_times": {"this_property": ["Our DFT code, r²SCAN relaxation in a fixed cell, 5 runs (6 atoms, 500 k-points): from 12 s (2 steps) to 15 s (4 steps) on 4 vCPUs (AMD EPYC), summing to 67 s.", "Our DFT code, r²SCAN single point with band energies, 3 runs (6 atoms, 108 k-points, bands at 39 k-points): 6 s each on 4 vCPUs (AMD EPYC), summing to 18 s.", "Together these used 5.7 vCPU-minutes."]}}